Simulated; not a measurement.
{"formula": "AgCuF4", "space_group": "P2_1/c", "property": "Bader charges", "method": {"name": "r²SCAN+U (U = 3 eV on Cu), with Bader's analysis of the density", "program": "our DFT code", "known_error": "In our tests on over 100 crystals, our DFT code's and VASP's mean charges of an element differed by 0.01 e in the median, and by about 0.3 e at most, in perchlorates, where our DFT code's match a calculation with all the electrons."}, "notes": ["A Bader charge is not an oxidation state: in a salt it's usually smaller, and in an alloy it also counts how the atoms share the space.", "Our own script averages the atoms' charges, and gives any maximum of the density on a bond between two like atoms of a non-metal or metalloid to those atoms.", "The remaining notes are on the crystal's structure and ground state.", "r²SCAN+U can choose the wrong magnetic order, or give one to a crystal that really has none.", "Where Cu is beyond divalent, the gap and the moments can be false: r²SCAN with a U gave both to LaCuO₃, whose films are paramagnetic metals (Wang et al., arXiv:2504.07369, 2025)."], "caution": "The crystal's structure or ground state is in some doubt; see the notes after the results.", "values": {"mean_charges_e": {"Ag": 1.28, "Cu": 1.46, "F": -0.68}, "mean_basin_volumes_Å3": {"Ag": 15.9, "Cu": 9.1, "F": 13.6}}, "structure": {"cell": {"a": 5.592, "b": 5.118, "c": 5.846, "beta": 108.72}, "sites": [["Ag", "2a", 0, 0, 0], ["Cu", "2d", 0.5, 0, 0.5], ["F", "4e", 0.1867, 0.1768, 0.4272], ["F", "4e", 0.3489, 0.6852, 0.7029]], "relaxed_in": "r²SCAN+U (U = 3 eV on Cu)", "starting_structure": "a calculated one, made by putting other elements into a structure from the Materials Project or the Crystallography Open Database and relaxing it with the learned potential PET-OMat"}, "ground_state": {"method": "r²SCAN+U", "program": "our DFT code", "energy_above_hull_meV_per_atom": 18, "magnetic_order": "antiferromagnetic"}, "notes_on_the_results": {"notes": ["The remaining notes are on the crystal's structure and ground state.", "The crystal has moments on Ag, which has no U, and in our tests on such compounds the gap in r²SCAN+U was typically a third of HSE06's."]}, "run_times": {"this_property": ["Our DFT code, r²SCAN+U single point with Bader charges (24 atoms, 120 k-points, spin-polarised): 64 s on 16 vCPUs (AMD EPYC)."]}}